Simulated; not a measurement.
{"formula": "ScTi2V", "space_group": "P4/mmm", "property": "magnetic ordering temperature, exchange couplings and magnons", "method": {"name": "r²SCAN linear response, with a classical Monte Carlo", "program": "The DFT code and UppASD 6.0.2"}, "notes": ["The spins are turned slightly, with all the electrons free to relax, and the energy is mapped on E = −Σ J e·e over pairs of unit vectors, so a positive J favours parallel spins.", "The model leaves out anisotropy, which can hold a collinear order against a small gain.", "The Curie–Weiss temperature is much rougher than an ordering temperature, and can have the wrong sign where couplings compete.", "A coupling's neighbours are the number of such pairs that an atom of its first site has, on average.", "The remaining notes are on the crystal's structure and ground state.", "r²SCAN can give a metal moments that are too large, or that the real one lacks, and can choose the wrong order."], "caution": "Some of these results are doubtful; see the notes after them.", "structure": {"cell": {"a": 3.292, "c": 6.88}, "sites": [["Sc", "1a", 0, 0, 0], ["Ti", "2h", 0.5, 0.5, 0.2994], ["V", "1b", 0, 0, 0.5]], "relaxed_in": "r²SCAN", "starting_structure": "a calculated one from the Alexandria database"}, "values": {"curie_temperature_K": null, "mean_field_temperature_K": null, "curie_weiss_temperature_K": 182, "model_keeps_the_order": false, "magnon_bandwidth_meV": null, "mean_spins_by_hirshfeld_partitioning_μB": {"V": 1.73}, "chief_couplings": [{"pair": "V–V", "distance_Å": 3.29, "neighbours": 4, "J_meV": 4.9}, {"pair": "V–V", "distance_Å": 4.66, "neighbours": 4, "J_meV": 2.99}, {"pair": "V–V", "distance_Å": 6.58, "neighbours": 4, "J_meV": 2.4}, {"pair": "V–V", "distance_Å": 6.88, "neighbours": 2, "J_meV": 2.91}, {"pair": "V–V", "distance_Å": 7.36, "neighbours": 8, "J_meV": 1.31}, {"pair": "V–V", "distance_Å": 9.52, "neighbours": 8, "J_meV": -1.31}]}, "ground_state": {"method": "r²SCAN", "program": "dft", "energy_above_hull_meV_per_atom": 87, "magnetic_order": "ferrimagnetic", "kind_of_order_is_decided_in_this_method": false}, "notes_on_the_results": {"notes": ["In this calculation it is a metal. The moments on Sc (0.72 μB) and Ti (0.57 μB) count as induced, and not as spins. Induced moments are by Hirshfeld's partitioning. The spins of V are given the atoms' own moments, by Hirshfeld's partitioning, since the DFT code's figure for the moment that turns with each is much smaller, or of the other sign. The magnons depend on that choice, and are rough.", "All of one atom's couplings add up to: V +47.0 meV. The model fades them out between 12 and 24 Å, and each sum is of the faded ones, though the chief couplings are given whole.", "Cooled in UppASD, the model ends in another collinear order, 2.4 meV per spin below this order. That gain is 9.3% of the cooled state's energy. In that state the V–V pairs at 6.88 Å that are parallel in this order have a mean cosine of −1.00, and the V–V pairs at 9.52 Å that are parallel in this order have a mean cosine of −1.00.", "In a classical Monte Carlo (UppASD) the cooled state orders at 158 K, against 200 K in mean field. Since that state isn't the collinear order that was calculated, neither of its temperatures is given as a value. Couplings from small turns may not hold so far from the calculated order, so they suggest only that turning some spins would lower it.", "The response is on a k-mesh of 1,152 points, with a smearing of 0.1 eV.", "A metal's distant couplings converge slowly. In our test on 142 metals of up to 16 atoms, by the force theorem, a k-mesh 1.5 times as fine, with the couplings faded out by 36 Å, changed the mean-field temperature by a median 1%. It changed those stiffnesses and magnon speeds that we would give as values by a median 3%, and one in ten by over 14%, and it reversed the order's stability against small turns in 9 of the metals.", "The remaining notes are on the crystal's structure and ground state.", "The magnetic order is undecided, since the lowest states are too close to rank with confidence."]}, "run_times": {"this_property": ["r²SCAN single point (4 atoms, 192 k-points, spin-polarised, light settings): 3 s on 4 vCPUs (AMD EPYC).", "r²SCAN single point with exchange couplings (4 atoms, 1,152 k-points, spin-polarised): 12 min on 4 vCPUs (Intel Xeon).", "UppASD, classical Heisenberg Monte Carlo temperature scan with the model's ground state (1 spin and 387 couplings per cell, supercells of some thousands of spins): 12 min on 2 vCPUs (AMD EPYC).", "Together these used 72 vCPU-minutes."]}}